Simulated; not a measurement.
{"formula": "Y3AgGa2", "space_group": "P-3m1", "property": "Bader charges", "method": {"name": "r²SCAN, with Bader's analysis of the density", "program": "our DFT code", "known_error": "In our tests on over 100 crystals, our DFT code's and VASP's mean charges of an element differed by 0.01 e in the median, and by about 0.3 e at most, in perchlorates, where our DFT code's match a calculation with all the electrons."}, "notes": ["Sites are numbered by element in the order of the structure's list, and are given only where an element's atoms differ by 0.05 e or more.", "A Bader charge is not an oxidation state: in a salt it's usually smaller, and in an alloy it also counts how the atoms share the space.", "Our own script averages the atoms' charges, and gives any maximum of the density on a bond between two like atoms of a non-metal or metalloid to those atoms.", "Electrons between the atoms, as in an electride, count as an atom's unless the density has a maximum there."], "values": {"mean_charges_e": {"Y": 1.53, "Ag": -1.36, "Ga": -1.61}, "charges_of_unlike_sites_e": {"Y1": 1.53, "Y2": 1.49, "Y3": 1.56, "Ga1": -1.6, "Ga2": -1.76, "Ga3": -1.54}, "mean_basin_volumes_Å3": {"Y": 17.2, "Ag": 28.4, "Ga": 29.7}}, "structure": {"cell": {"a": 5.08, "c": 12.474}, "sites": [["Y", "2c", 0, 0, 0.2464], ["Y", "2d", "1/3", "2/3", 0.0797], ["Y", "2d", "1/3", "2/3", 0.5823], ["Ag", "2d", "1/3", "2/3", 0.3253], ["Ga", "1a", 0, 0, 0], ["Ga", "1b", 0, 0, 0.5], ["Ga", "2d", "1/3", "2/3", 0.8257]], "relaxed_in": "r²SCAN", "starting_structure": "a calculated one from the Alexandria database"}, "ground_state": {"method": "r²SCAN", "program": "our DFT code", "energy_above_hull_meV_per_atom": 58, "magnetic_order": "none"}, "run_times": {"this_property": ["Our DFT code, r²SCAN single point with Bader charges (12 atoms, 400 k-points): 37 s on 4 vCPUs (AMD EPYC)."]}}